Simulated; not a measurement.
{"formula": "YTi2O5", "space_group": "Pmmn", "property": "magnetic ground state among collinear orders", "method": {"name": "r²SCAN", "program": "dft", "known_error": "On insulators without a U in our tests, it told rightly whether a magnet has a net moment or is an antiferromagnet in 124 of 135, missed measured ordered moments by 0.4 μB on average, and gave an order to 9 of 22 that really have none. Its competing phases and elements may have used any of our builds. Put on one zero, their energies agreed within 0.13 meV per atom in nine of ten, but about one magnetic run in fifty ended in another state."}, "notes": ["The moments are spins alone, and a site's is that within a sphere whose radius is about 0.4 of its atom's shortest bond."], "caution": "Some of these results are doubtful; see the notes after them.", "structure": {"origin_choice": 2, "cell": {"a": 3.519, "b": 11.743, "c": 4.918}, "sites": [["Y", "2a", 0.25, 0.25, 0.1428], ["Ti", "4e", 0.25, 0.5942, 0.4002], ["O", "2b", 0.25, 0.75, 0.5554], ["O", "4e", 0.25, 0.0801, 0.4276], ["O", "4e", 0.25, 0.6353, 0.0545]], "relaxed_in": "r²SCAN", "starting_structure": "a calculated one from the Alexandria database"}, "values": {"magnetic_order": "antiferromagnetic", "kind_of_order_is_decided_in_this_method": true, "net_moment_μB_per_formula_unit": 0.0, "site_moments_μB": {"Ti": [0.27, -0.27]}, "list_of_orders": [{"order": "the ground state's order (spins opposed in half of the Ti–Ti pairs at 3.00 Å, none at 3.66 Å, half at 4.82 Å and none at 4.94 Å)", "energy_meV_per_magnetic_atom": -1.0}, {"order": "spins opposed in half of the Ti–Ti pairs at 3.00 Å, none at 3.66 Å, half at 4.82 Å and all at 4.94 Å", "energy_meV_per_magnetic_atom": -0.9}, {"order": "parallel spins", "energy_meV_per_magnetic_atom": 0}, {"order": "spins opposed in none of the Ti–Ti pairs at 3.00 Å, none at 3.66 Å, all at 4.82 Å and all at 4.94 Å", "energy_meV_per_magnetic_atom": 0.3}, {"order": "spins opposed in all of the Ti–Ti pairs at 3.00 Å, none at 3.66 Å, none at 4.82 Å and all at 4.94 Å", "energy_meV_per_magnetic_atom": 28}]}, "ground_state": {"method": "r²SCAN", "program": "dft", "energy_above_hull_meV_per_atom": 74}, "notes_on_the_results": {"notes": ["By their coarse meshes of k-points, the list's energies can be several meV off.", "In r²SCAN+U the crystal comes out ferromagnetic instead.", "Spins are opposed in half of the Ti–Ti pairs at 2.99 Å and in all at 3.52 Å. The spins form alternating (102) layers, 2.0 Å apart.", "This is the lowest state found from 15 collinear starts. The list's distances and energies, per Ti, are from rougher runs with fewer k-points, on the structure relaxed from parallel spins. With the two compared states relaxed and with the full k-points, this state lies 9.3 meV per Ti below parallel spins. The list leaves out further states, from +4.0 up.", "In its magnetic order, a distortion strains the crystal by up to 0.5% and shifts atoms by up to 0.05 Å, which is averaged out in the structure that is given.", "In r²SCAN, a gap as narrow as this crystal's is often half the real one, or less."]}}